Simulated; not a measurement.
{"formula": "BaAl4Te7", "space_group": "Pc", "property": "band gap", "method": {"name": "HSE06, without phonons or spin–orbit coupling, but for the values that name the coupling", "program": "dft", "known_error": "In our tests on 150 semiconductors to which it gave 1 to 4 eV, HSE06 missed the measured gap by 0.3 eV on average, and was up to about 1 eV too narrow in ionic ones."}, "notes": ["The change that spin–orbit coupling makes to the gap is from HSE06 made self-consistent with it.", "HSE06's band edges weren't searched for again with the coupling, so its gap with that may really be narrower.", "In our tests on 16 gaps under 4 eV, HSE06 with the coupling was 0.2 eV narrower than measured on average, and it can be 1 eV narrower in an ionic crystal."], "caution": "The crystal's structure or ground state is in some doubt; see the notes after the results.", "values": {"band_gap_eV": 2.37, "gap_type": "direct", "valence_top_at": "Γ", "conduction_bottom_at": "Γ", "least_direct_gap_eV": 2.37, "band_gap_with_spin_orbit_eV": 2.16, "least_direct_gap_with_spin_orbit_eV": 2.16}, "structure": {"cell": {"a": 8.322, "b": 7.109, "c": 15.962, "beta": 121.34}, "sites": [["Ba", "2a", 0, 0.1745, 0], ["Al", "2a", 0.0797, 0.3385, 0.3267], ["Al", "2a", 0.33, 0.1393, 0.8243], ["Al", "2a", 0.5588, 0.3281, 0.308], ["Al", "2a", 0.5788, 0.487, 0.0493], ["Te", "2a", 0.0012, 0.0114, 0.78], ["Te", "2a", 0.2392, 0.4859, 0.7427], ["Te", "2a", 0.2533, 0.3973, 0.5125], ["Te", "2a", 0.4503, 0.0096, 0.2171], ["Te", "2a", 0.5817, 0.1333, 0.0108], ["Te", "2a", 0.7528, 0.4773, 0.7466], ["Te", "2a", 0.7918, 0.3413, 0.4964]], "relaxed_in": "r²SCAN+rVV10", "starting_structure": "a calculated one from the Open Quantum Materials Database"}, "ground_state": {"method": "r²SCAN+rVV10", "program": "dft", "energy_above_hull_meV_per_atom": 28, "band_gap_eV": 2.05, "band_gap_with_spin_orbit_eV": 1.87, "magnetic_order": "none"}, "notes_on_the_results": {"notes": ["The remaining notes are on the crystal's structure and ground state.", "The ground state's band edges weren't searched for again with spin–orbit coupling, so its gap with that may be too wide."]}, "run_times": {"this_property": ["HSE06 single point with band energies (24 atoms, 12 k-points, bands at 6 k-points): 30 s on 32 vCPUs (AMD EPYC).", "HSE06 single point (24 atoms, 8 k-points): 20 s on 32 vCPUs (Intel Xeon).", "HSE06+SOC single point (24 atoms, 8 k-points): 2.5 min on 32 vCPUs (Intel Xeon).", "Together these used 1.8 vCPU-hours."]}}